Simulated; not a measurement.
{"formula": "MgCrPt6", "space_group": "P4/mmm", "property": "magnetic moments under pressure", "method": {"name": "r²SCAN, from cells of slightly less and more volume with the shape and atoms relaxed, at 0 K", "program": "dft", "known_error": "In our tests of r²SCAN on three strongly magnetic metals, the net moment's fall with pressure was within 12% of the measured one in two of them, but three times too small in YFe₂, and in 29 crystals whose d ln m/d ln V was 1 or more, another meta-GGA found no magnetic order in half, and typically differed by a factor of two in the rest."}, "notes": ["The values leave out spin–orbit coupling.", "The remaining notes are on the crystal's structure and ground state.", "r²SCAN can give a metal moments that are too large, or that the real one lacks, and can choose the wrong order."], "caution": "Some of these results are doubtful; see the notes after them.", "values": {"log_moment_slope_with_log_volume": 0.76, "hydrostatic_bulk_modulus_GPa": 220}, "structure": {"cell": {"a": 3.908, "c": 7.845}, "sites": [["Mg", "1a", 0, 0, 0], ["Cr", "1b", 0, 0, 0.5], ["Pt", "1c", 0.5, 0.5, 0], ["Pt", "1d", 0.5, 0.5, 0.5], ["Pt", "4i", 0, 0.5, 0.254]], "relaxed_in": "r²SCAN", "starting_structure": "a calculated one from the Open Quantum Materials Database"}, "ground_state": {"method": "r²SCAN", "program": "dft", "energy_above_hull_meV_per_atom": 0, "magnetic_order": "antiferromagnetic"}, "notes_on_the_results": {"notes": ["With 2% less and more volume (steps of 0.02 in ln V), and the shape and atoms relaxed, in the same magnetic order, the pressure changes by +4.64 and −4.17 GPa, which is a bulk modulus of 220 GPa. Each 1% of volume changes a by 0.33% and c by 0.34%.", "The integral of the spin density's size, which is 0.49 μB per atom, changes by −1.54% when squeezed and by +1.49% when stretched, so d ln m/d ln V is 0.76.", "Its elastic constants didn't settle whether the structure is mechanically stable, and these results are for it with its symmetry kept."]}, "run_times": {"this_property": ["r²SCAN relaxation in a fixed cell, 7 runs (16 atoms, 392 k-points, spin-polarised): from 29 s (1 step) to 58 s (3 steps) on 16 vCPUs (AMD EPYC), summing to 5.3 min."]}}